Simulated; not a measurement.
{"material": "amorphous La₃₀Zr₂₉Al₂₄Hf₁₇ oxide", "family": "optical oxide films and glasses", "design": {"base": "Al", "second": "Hf", "second_percent": 17, "third": "Zr", "third_percent": 29, "fourth": "La", "fourth_percent": 30}, "nominal_atomic_percent": {"Al": 8.79, "Hf": 6.23, "La": 10.99, "O": 63.37, "Zr": 10.62}, "method": "One cell of this glass, which learned potentials quenched from the melt and DFT then relaxed. One cell's values scatter about the glass's. Springs kept the hot anions from pairing. So fast a quench leaves more disorder than a real glass has, and the composition may really crystallise or unmix. VASP then calculated the cells in r²SCAN+rVV10 at one k-point, without spin. A cell counts as relaxed if no force is over 0.15 eV/Å. A learned potential proposes how the ions follow a strain or a field, and directions in which it slides are pinned. That can leave one cell's modulus a fifth too high. The moduli are Voigt's averages, an upper bound. Neighbours are counted within 1.32 times the cation's usual distance to its three nearest anions, and their means are over the cations. The mean bond length averages each kind of bond's median. The formation energy is from the elements' crystals and molecules, whose runs had their own cutoff and k-meshes, with no correction. The electrons' responses are plain r²SCAN's. The spectrum is of independent electrons on a finer mesh, with the empty bands raised by HSE06's shift. Tauc's line is fitted where α is 30,000 to 200,000 per cm, and no gap is given where it ends well below the cells' lowest transitions. The index is at 633 nm, from ε∞ in a finite field, with that spectrum's dispersion.", "check_against_measurements": {"summary": "Against measurements on dense films and bulk glasses of oxides and oxynitrides, this method's mean error, and its root-mean-square error in a change, were: density 1% low and 5% (45 cases); Young's modulus 18% low and 21% (29 cases); index 1% high and 3% (34 cases); dielectric constant κ 3% low and 37% (76 cases); Tauc gap 13% low and 23% (31 cases, and 1 with no value). Over amorphous materials of all sorts, they were 1% high and 2% for 50 bond lengths, and 1% high and 13% for 53 coordination numbers. No formation energy or thermal conductivity was compared.", "properties": {"density": {"bar": "met", "least_change_taken_as_resolved": "12%"}, "Young's modulus": {"bar": "missed, with an error in a change of 21% (23% among films), against a bar of 11% and 64% for predicting no change", "least_change_taken_as_resolved": "26%"}, "refractive index": {"bar": "missed, with an error in a change of 4.1% among films, against a bar of 3.5% and 19% for predicting no change", "least_change_taken_as_resolved": "7%"}, "dielectric constant κ": {"bar": "missed, with an error in a change of 37% (45% among films), against a bar of 15% and 90% for predicting no change", "least_change_taken_as_resolved": "57%"}, "Tauc gap": {"bar": "missed, with an error in a change of 23%, against a bar of 9% and 39% for predicting no change", "least_change_taken_as_resolved": "26%"}, "mean bond length": {"bar": "missed, with an error in a change of 2.7% among films, against a bar of 2% and 22% for predicting no change", "least_change_taken_as_resolved": "4%"}, "mean coordination number": {"bar": "missed, with an error in a change of 13% (15% among films), against a bar of 10% and 69% for predicting no change", "least_change_taken_as_resolved": "17%"}}}, "known_limit": "In the comparison with measurements, five of nine films with much La or Zr had a calculated κ of 1.6 to 1.8 times the measured one, though two of LaLuO₃ had a third too little. So a rise in κ that comes from adding either may not be real.", "atoms_in_the_cell": {"Al": 9, "Hf": 6, "La": 11, "O": 64, "Zr": 11}, "density_g_per_cm3": 5.817, "youngs_modulus_gpa": 118.803, "mean_coordination": 6.027, "mean_bond_length_angstrom": 2.2, "formation_energy_ev_per_atom": -3.621, "static_dielectric_constant": 19.108, "refractive_index": 2.004, "tauc_gap_ev": 5.391, "bulk_modulus_gpa": 111.14, "shear_modulus_gpa": 44.938, "electronic_dielectric_constant": 3.902, "hse06_gap_between_levels_at_gamma_ev": 5.373, "failures": [], "structure_from_the_learned_potential": {"cubic_cell_side_angstrom": 11.178, "positions_angstrom": {"Al": [[3.051, 4.843, 1.152], [4.989, 3.745, 3.352], [3.474, 8.088, 5.027], [8.546, 8.697, 8.106], [6.785, 9.79, 1.917], [8.487, 6.034, 9.839], [9.605, 0.097, 7.923], [8.55, 2.474, 6.008], [4.651, 0.62, 2.668]], "Hf": [[8.747, 7.665, 1.175], [1.616, 11.085, 4.207], [6.24, 6.819, 6.657], [0.044, 9.626, 10.045], [0.42, 6.345, 0.601], [5.848, 8.435, 10.456]], "La": [[7.7, 2.359, 2.387], [0.495, 2.532, 6.227], [5.229, 2.187, 6.543], [5.074, 0.996, 10.348], [0.919, 6.767, 3.951], [2.968, 8.831, 1.533], [7.987, 10.645, 4.954], [8.574, 5.452, 4.211], [1.672, 1.14, 0.641], [2.602, 7.58, 9.039], [0.394, 9.128, 6.509]], "O": [[4.035, 7.688, 3.415], [1.078, 8.161, 11.123], [9.579, 1.12, 6.445], [10.643, 10.219, 4.268], [8.253, 9.163, 2.681], [7.006, 4.968, 9.964], [11.081, 5.412, 2.37], [9.681, 9.355, 0.353], [6.437, 6.864, 4.625], [2.242, 6.377, 1.578], [9.229, 4.515, 8.962], [9.255, 9.718, 6.813], [5.857, 8.301, 1.498], [0.692, 4.686, 7.47], [0.115, 10.78, 8.255], [10.539, 6.789, 5.673], [9.652, 6.215, 0.036], [7.67, 6.372, 2.208], [2.833, 1.982, 9.958], [0.428, 8.198, 8.584], [5.138, 5.108, 6.973], [6.172, 10.968, 2.999], [1.93, 10.547, 10.111], [1.191, 10.451, 2.155], [2.866, 3.008, 7.154], [7.421, 1.924, 11.05], [0.789, 2.13, 8.491], [1.551, 0.337, 6.186], [3.925, 0.087, 1.124], [5.495, 10.035, 9.345], [1.33, 4.413, 4.628], [9.023, 0.441, 1.851], [2.584, 6.73, 5.759], [9.627, 3.882, 5.94], [7.629, 7.522, 10.603], [1.94, 3.476, 1.572], [5.617, 2.941, 9.019], [1.074, 5.076, 10.42], [4.784, 8.313, 6.124], [7.401, 2.823, 7.251], [4.413, 5.04, 2.298], [3.93, 8.123, 10.854], [0.77, 1.672, 3.7], [7.983, 5.884, 6.486], [3.489, 0.325, 3.9], [9.055, 9.981, 9.245], [2.891, 9.541, 7.662], [5.348, 7.012, 8.929], [3.821, 4.621, 10.758], [10.59, 7.889, 2.22], [10.798, 0.332, 11.043], [9.136, 7.077, 8.493], [6.91, 8.59, 7.511], [4.167, 3.705, 4.875], [2.033, 9.039, 4.581], [6.095, 11.123, 6.246], [4.181, 0.636, 8.003], [6.945, 10.28, 0.233], [3.082, 5.324, 8.349], [7.638, 1.782, 4.688], [8.877, 1.285, 9.077], [6.629, 4.352, 3.506], [5.148, 2.276, 2.446], [9.609, 3.41, 3.11]], "Zr": [[5.715, 6.597, 2.828], [4.991, 9.928, 7.401], [7.769, 3.067, 9.22], [0.459, 3.559, 3.02], [2.129, 0.467, 8.367], [8.722, 0.189, 10.908], [10.336, 10.065, 2.287], [9.989, 5.536, 7.256], [1.877, 3.771, 9.089], [3.086, 4.8, 6.24], [5.059, 4.955, 9.226]]}}, "structure_relaxed_by_dft": {"cubic_cell_side_angstrom": 11.16, "positions_angstrom": {"Al": [[3.04, 4.847, 1.136], [4.965, 3.732, 3.347], [3.481, 8.064, 5.008], [8.528, 8.677, 8.102], [6.781, 9.761, 1.927], [8.485, 6.021, 9.813], [9.581, 0.09, 7.901], [8.53, 2.48, 5.996], [4.655, 0.608, 2.68]], "Hf": [[8.711, 7.661, 1.148], [1.618, 11.065, 4.202], [6.233, 6.809, 6.636], [0.047, 9.611, 10.026], [0.401, 6.352, 0.611], [5.842, 8.436, 10.441]], "La": [[7.688, 2.351, 2.382], [0.484, 2.519, 6.216], [5.23, 2.198, 6.539], [5.062, 1.004, 10.342], [0.913, 6.767, 3.934], [2.967, 8.811, 1.543], [7.978, 10.636, 4.93], [8.593, 5.46, 4.194], [1.676, 1.132, 0.656], [2.582, 7.538, 9.041], [0.404, 9.119, 6.503]], "O": [[4.047, 7.657, 3.405], [1.078, 8.15, 11.103], [9.555, 1.117, 6.426], [10.644, 10.188, 4.271], [8.252, 9.127, 2.687], [6.997, 4.986, 9.907], [11.045, 5.403, 2.384], [9.672, 9.351, 0.35], [6.471, 6.898, 4.616], [2.224, 6.371, 1.589], [9.239, 4.504, 8.96], [9.224, 9.706, 6.806], [5.875, 8.266, 1.49], [0.705, 4.677, 7.439], [0.108, 10.765, 8.245], [10.519, 6.788, 5.653], [9.627, 6.192, 0.04], [7.682, 6.35, 2.196], [2.831, 1.99, 9.955], [0.406, 8.172, 8.576], [5.126, 5.101, 6.952], [6.171, 10.936, 3.013], [1.915, 10.545, 10.105], [1.2, 10.425, 2.156], [2.85, 2.981, 7.156], [7.416, 1.934, 11.05], [0.775, 2.119, 8.481], [1.542, 0.333, 6.175], [3.929, 0.076, 1.135], [5.51, 10.039, 9.333], [1.335, 4.403, 4.629], [8.976, 0.413, 1.885], [2.585, 6.724, 5.751], [9.617, 3.875, 5.929], [7.624, 7.513, 10.555], [1.926, 3.478, 1.541], [5.614, 2.939, 9.017], [1.072, 5.107, 10.39], [4.779, 8.295, 6.111], [7.4, 2.832, 7.248], [4.388, 5.016, 2.287], [3.918, 8.159, 10.827], [0.785, 1.662, 3.673], [7.972, 5.864, 6.484], [3.495, 0.319, 3.909], [9.049, 9.957, 9.236], [2.874, 9.518, 7.652], [5.316, 7.02, 8.919], [3.808, 4.662, 10.722], [10.576, 7.866, 2.19], [10.767, 0.351, 11.051], [9.125, 7.062, 8.472], [6.892, 8.567, 7.512], [4.145, 3.679, 4.869], [2.05, 9.021, 4.56], [6.084, 11.096, 6.228], [4.173, 0.631, 7.989], [6.945, 10.251, 0.245], [3.063, 5.305, 8.314], [7.597, 1.8, 4.688], [8.844, 1.266, 9.053], [6.587, 4.388, 3.508], [5.155, 2.261, 2.448], [9.594, 3.396, 3.114]], "Zr": [[5.733, 6.55, 2.834], [4.985, 9.911, 7.392], [7.762, 3.066, 9.215], [0.462, 3.556, 3.013], [2.125, 0.47, 8.35], [8.708, 0.186, 10.892], [10.321, 10.035, 2.291], [9.98, 5.532, 7.242], [1.872, 3.762, 9.082], [3.028, 4.777, 6.216], [5.05, 4.96, 9.175]]}}, "run_times": ["melt and quench on the learned potential PET-MAD-S 1.6 (with VASP's single points, to correct its pressure), 6 runs (98 to 104 atoms): 3,465 to 9,200 s each on 4 vCPUs (AMD EPYC, Intel Xeon).", "r²SCAN+rVV10 relaxation in VASP, 6 runs (98 to 104 atoms): 365 to 1,263 s each on 16 vCPUs (AMD EPYC, Intel Xeon).", "r²SCAN response to a field in VASP, 4 runs (98 to 104 atoms): 1,798 to 3,236 s each on 16 vCPUs (AMD EPYC, Intel Xeon).", "r²SCAN+rVV10 force constants in VASP, 4 runs (98 to 104 atoms): 718 to 1,515 s each on 16 vCPUs (AMD EPYC, Intel Xeon).", "r²SCAN+rVV10 elastic constants in VASP, 5 runs (98 to 104 atoms): 1,269 to 2,293 s each on 16 vCPUs (AMD EPYC, Intel Xeon).", "HSE06 levels in VASP, 4 runs (98 to 104 atoms): 253 to 560 s each on 16 vCPUs (AMD EPYC, Intel Xeon).", "r²SCAN optical spectrum in VASP, 4 runs (98 to 104 atoms): 790 to 1,367 s each on 16 vCPUs (AMD EPYC, Intel Xeon).", "r²SCAN+rVV10 elastic constants in VASP, with no result: 1,083 s on 16 vCPUs (Intel Xeon)."]}